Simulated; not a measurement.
{"formula": "CsErZnSe3", "space_group": "Cmcm", "property": "point defect", "of": {"defect": "Zn vacancy"}, "method": {"name": "HSE06 supercell at one k-point, with the atoms held where r²SCAN+rVV10 left them after a search in PBEsol, and corrected for its size", "program": "VASP 6.6.1, with our DFT code for the band gap and the permittivities, and pydefect 0.10.1 for the correction", "known_error": "This sort of defect wasn't checked systematically, but donors' levels deeper than 0.1 eV were 0.3 eV from measured ones on average, and anion vacancies' 0.5 eV; it binds localised holes less deeply than our study in r²SCAN, by up to 2 eV in the widest gaps."}, "notes": ["Charges from +2 to −2 were calculated, in a supercell of 48 atoms whose images lie 10.0 Å apart. There, at one mean-value k-point, away from Γ, VASP relaxed 33 defect structures with PBEsol, and then, with r²SCAN+rVV10, the best at each charge that the defect held. A relaxation stops, often at its first step in the second functional, once it is predicted to gain under 4 meV more in the first or 8 meV in the second, and that gain is counted. One that runs out of steps may have up to 50 meV left. The size correction (after Kumagai and Oba) uses a static permittivity of 6.7 to 12.3 by axis.", "The remaining notes are on the crystal's structure and ground state.", "Er is calculated as trivalent, with its 4f electrons held in the core, so their moment and levels are left out. Its PAW file is pslibrary's, regenerated with an added f projector that was set by agreement with VASP.", "The gap in r²SCAN+rVV10 is usually too narrow, but the 4f levels that are left out, above all Pr's and Tb's, can really lie inside a wide gap, and make the real one narrower still."], "caution": "Some of these results are doubtful; see the notes after them.", "values": {"host_band_gap_eV": 3.05, "stable_charges": [2, 0, -2], "transition_levels": [{"charges": "+2/0", "above_valence_band_eV": 0.27, "below_conduction_band_eV": 2.78}, {"charges": "0/-2", "above_valence_band_eV": 0.93, "below_conduction_band_eV": 2.12}]}, "structure": {"cell": {"a": 4.092, "b": 15.799, "c": 10.8}, "sites": [["Cs", "4c", 0, 0.2587, 0.25], ["Er", "4a", 0, 0, 0], ["Zn", "4c", 0, 0.5407, 0.25], ["Se", "4c", 0, 0.946, 0.25], ["Se", "8f", 0, 0.3817, 0.5564]], "relaxed_in": "r²SCAN+rVV10", "starting_structure": "a measured one from the Crystallography Open Database"}, "ground_state": {"method": "r²SCAN+rVV10", "program": "our DFT code", "energy_above_hull_meV_per_atom": 0, "magnetic_order_without_4f_moments": "none"}, "notes_on_the_results": {"notes": ["VASP then ran HSE06 on five of the defect's structures and on the perfect cell, with the atoms held. Those are the states that were stable in r²SCAN or might become so, and the hybrid hasn't tested any other charge. The valence-band top is the perfect cell's highest level, moved by r²SCAN's step from its k-point to the true top, and the gap of 3.0 eV is HSE06's by our DFT code. The 4f electrons of Er are held in the core, so any band edge, level or trapping that they would bring is left out.", "As the Fermi level rises through the gap, the defect's charge goes from +2 to 0, then −2. (+2/0) lies 0.27 eV above the valence-band top and 2.78 eV below the conduction-band bottom. It takes more than one electron at once (negative U), and there the charge +1 lies 0.56 eV higher. (0/−2) lies 0.93 eV above the valence-band top and 2.12 eV below the conduction-band bottom. It takes more than one electron at once (negative U), and there the charge −1 lies 0.21 eV higher.", "Counting from the valence-band top, the study from r²SCAN+rVV10's energies, in the same gap, has (+2/0) at 0.19 eV; (0/−1) unsettled at 0.44 eV; (−1/−2) at 1.07 eV. That study's energy at a charge of −1 isn't plain r²SCAN's, whose self-interaction tends to spread a carrier. The trapped hole's energy is taken from its orbital, as calculated in the same structure without that carrier.", "At a charge of −2, its 4 nearest Se (at first 2.42 to 2.54 Å away) move about 0.1 Å outwards. At a charge of 0, its 4 nearest Se (at first 2.42 to 2.54 Å away) move by up to 0.4 Å outwards and 0.9 Å inwards, and two Se have formed a bond of 2.43 Å. At a charge of +2, one Se atom nearby moves 2.7 Å, into the empty site, and then has 3 Se at 2.41 to 2.69 Å.", "With self-interaction taken out, the study in r²SCAN traps a hole 1.07 eV from the valence-band top, at a charge of −1. Methods can differ by half an eV or more on such a carrier, even on one structure.", "At a charge of 0 or above, the vacancy's holes can bond the anions around it in many ways. So further starting structures brought those anions together, or moved one towards the empty site. The most promising new structures, if any, were also relaxed in r²SCAN+rVV10, and count where it finds them clearly lower. A still lower one isn't ruled out. That near the valence-band top, and at so high a charge, (+2/0) may not lie in the gap at all, given the error of the correction for the cell's size.", "At a charge of +2 it has in effect become Se on Zn's site beside a vacancy of Se. No barrier to that change was calculated, so a plain vacancy may persist, with other levels. Only the nearest neighbours are listed, so longer bonds may be left out.", "HSE06 often makes so wide a gap too narrow, by a few tenths of an eV or, in the widest, by over 2 eV, so levels may lie further from one edge or both than is given, and one just inside the true gap may be missed."]}, "run_times": {"this_property": ["Our DFT code, r²SCAN single point, 2 runs (12 atoms): 16 s (48 k-points) and 25 s (120 k-points) on 4 vCPUs (Intel Xeon).", "Our DFT code, r²SCAN single point with band energies (12 atoms, 48 k-points, bands at 49 k-points): 9 s on 16 vCPUs (AMD EPYC).", "Our DFT code, r²SCAN single point with band energies (12 atoms, 48 k-points, bands at 8 k-points): 17 s on 4 vCPUs (Intel Xeon).", "Our DFT code, HSE06 single point with band energies (12 atoms, 48 k-points, bands at 1 k-point): 5.4 min on 16 vCPUs (Intel Xeon).", "Our DFT code, r²SCAN single point with band energies (12 atoms, 81 k-points, bands at 4 k-points): 59 s on 4 vCPUs (Intel Xeon).", "Our DFT code, r²SCAN DFPT Γ-point phonons, permittivity and Born charges with their ground state (12 atoms, 81 k-points, 768-point k-mesh for the field's response in a reduced basis): 32 min on 16 vCPUs (Intel Xeon).", "pydefect, finite-size charge corrections, 36 runs: 1 to 6 s each on 4 vCPUs (AMD EPYC), summing to 95 s.", "Its runs, timed or not, include those on the perfect crystal, and the semilocal search for the defect's structures."]}}